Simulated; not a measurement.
{"formula": "AgCuGeSe3", "space_group": "Cc", "property": "effective masses", "method": {"name": "HSE06 with spin–orbit coupling and without phonons, as the bare bands' conductivity masses, averaged over each edge's carriers at 300 K", "program": "dft"}, "notes": ["Coordinates of k are in the reciprocal axes of the conventional cell.", "The remaining notes are on the crystal's structure and ground state.", "r²SCAN puts Cu's and Ag's filled d levels too high, so such a compound's gap is typically 0.6 to 1.1 eV too narrow, and can close."], "caution": "Some of these results are doubtful; see the notes after them.", "values": {"electron_mass_mₑ": 0.098, "electron_mass_in_the_lightest_direction_mₑ": 0.078, "electron_mass_in_the_heaviest_direction_mₑ": 0.11, "electron_density_of_states_mass_mₑ": 0.09, "effective_density_of_conduction_states_at_300_K_per_cm3": 6.7e+17, "hole_mass_mₑ": 0.49, "hole_mass_in_the_lightest_direction_mₑ": 0.2, "hole_mass_in_the_heaviest_direction_mₑ": 2.5, "hole_density_of_states_mass_mₑ": 0.8, "effective_density_of_valence_states_at_300_K_per_cm3": 1.8e+19}, "structure": {"cell": {"a": 7.029, "b": 12.172, "c": 7.079, "beta": 111.36}, "sites": [["Ag", "4a", 0, 0.2505, 0], ["Cu", "4a", -0.0023, 0.0849, 0.4864], ["Ge", "4a", 0.0222, 0.417, 0.5151], ["Se", "4a", 0.3703, 0.0724, 0.6349], ["Se", "4a", 0.3823, 0.4305, 0.6252], ["Se", "4a", 0.4028, 0.2474, 0.103]], "relaxed_in": "r²SCAN", "starting_structure": "a calculated one from the Materials Project"}, "ground_state": {"method": "r²SCAN", "program": "dft", "energy_above_hull_meV_per_atom": 20, "magnetic_order": "none"}, "notes_on_the_results": {"notes": ["Electrons at 300 K, from the DFT code's levels in HSE06, with spin–orbit coupling. The sums are on a k-mesh of 66,528 points, which is filled where there are carriers. HSE06's levels were found at 140 distinct points, and give a gap of 0.41 eV. The electrons lie in one valley at Γ.", "Over all their valleys, the conductivity mass is 0.078 mₑ normal to the ab plane, 0.11 along b and 0.11 along a, with a harmonic mean of 0.098. The density-of-states mass is 0.090 mₑ, and so the complexity factor is 0.9, which is that mass over the conductivity mass's harmonic mean in all three directions, both unrounded, to the power 3/2. Among the calculated states within 0.1 eV of the edge, the next band lies at least 0.91 eV higher at the same wavevector.", "By our limits, HSE06 was made self-consistent on a thinned k-mesh here. In our tests such a mesh left light masses up to 7% off where the direct gap was under 0.8 eV.", "The least direct gap is only 0.42 eV. Light masses often go nearly as that gap, and then share HSE06's error in it. Their mean at 300 K can be well above the mass at the edge itself.", "Holes at 300 K, from the DFT code's levels in HSE06, with spin–orbit coupling. The sums are on a k-mesh of 30,464 points, which is filled where there are carriers. HSE06's levels were found at 1,825 distinct points, and give a gap of 0.41 eV. The holes lie in one valley that takes in k = (0, 0.06, 0) and the points equivalent to it. At the edge the first two levels, usually one band's two spins, lie 0.03 eV apart. The density-of-states mass allows for that, and the distance to the next band is taken from their mean.", "Over all their valleys, the conductivity mass is 0.20 mₑ normal to the ab plane, 1.35 along a and 2.48 along b, with a harmonic mean of 0.49. The density-of-states mass is 0.80 mₑ, and so the complexity factor is 2.1, which is that mass over the conductivity mass's harmonic mean in all three directions, both unrounded, to the power 3/2. Among the calculated states within 0.1 eV of the edge, the next band lies at least 0.06 eV lower at the same wavevector.", "These values aren't quite converged: between two k-meshes the masses differ by up to 9%, and the complexity factors by up to 1%."], "on_the_method": {"known_error": "We have no test on so narrow a gap, and in our tests on 15 crystals without moments and with gaps over 1 eV, HSE06's electron masses were typically 10% from the measured ones, while holes' are less sure."}}, "run_times": {"this_property": ["HSE06 single point with band energies, 2 runs (12 atoms, 63 k-points): 72 s (bands at 5 k-points) and 80 s (bands at 4 k-points) on 16 vCPUs (AMD EPYC).", "HSE06 single point (12 atoms, 63 k-points): 3.0 min on 16 vCPUs (AMD EPYC).", "r²SCAN single point with band energies, 4 runs (12 atoms, 3×3×3 k-mesh, bands at 45 k-points): 43 to 47 s each on 4 vCPUs (AMD EPYC), summing to 3.0 min.", "r²SCAN+SOC single point with band energies, 8 runs (12 atoms, 3×3×3 k-mesh): from 25 s (bands at 5 k-points) to 61 s (bands at 30 k-points) on 32 vCPUs, summing to 5.8 min.", "HSE06+SOC single point with band energies, 257 runs (12 atoms, 3×3×3 k-mesh): from 3.2 min (bands at 1 k-point) to 11 min (bands at 8 k-points) on 32 vCPUs, summing to 21 h.", "Together these used 672 vCPU-hours."]}}